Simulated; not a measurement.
{"formula": "Na4WO5", "space_group": "P-1", "property": "electric field gradients and quadrupole couplings", "method": {"name": "r²SCAN", "program": "dft", "known_error": "In our tests on 74 crystals, 83 quadrupole couplings of various elements lay typically 10% from the measured ones, and within 25% four times in five, though small ones can be far off."}, "notes": ["The gradients are for atoms at rest. Vzz is the tensor's principal value of largest size. A coupling is the size of eQVzz/h, for the isotope's tabulated quadrupole moment Q (Stone, IAEA, INDC(NDS)-0833, 2021). A site's number counts its element's sites in the structure's order.", "Spin–orbit coupling is left out, which can move the gradients at and beside W. In our tests it moved some heavy elements' by next to nothing, and Bi's in Bi₂Se₃ by over half.", "We haven't compared a gradient at W with measurement, so the known error doesn't cover it.", "The remaining notes are on the crystal's structure and ground state.", "A crystal with this formula and space group has been made, but this one began from another, predicted structure, and needn't have the same arrangement of atoms.", "In a wide-gap oxide of Ti, V, Nb, Ta, Mo or W, the gap in r²SCAN is typically 0 to 15% below the measured edge of absorption, by our tests."], "caution": "Some of these results are doubtful; see the notes after them.", "values": {"sites": {"Na1": {"Vzz_1e21_V_per_m2": -2.32, "asymmetry": 0.05, "Vzz_axis": "towards a neighbouring O", "isotope": "23Na", "quadrupole_coupling_size_MHz": 5.83, "highest_NQR_line_MHz": 2.91}, "Na2": {"Vzz_1e21_V_per_m2": -1.38, "asymmetry": 0.66, "Vzz_axis": "at 44° to its shortest bond (to O)", "isotope": "23Na", "quadrupole_coupling_size_MHz": 3.48, "highest_NQR_line_MHz": 1.86}, "Na3": {"Vzz_1e21_V_per_m2": 0.62, "asymmetry": 0.79, "Vzz_axis": "at 52° to its shortest bond (to O)", "isotope": "23Na", "quadrupole_coupling_size_MHz": 1.57, "highest_NQR_line_MHz": 0.862}, "Na4": {"Vzz_1e21_V_per_m2": 0.67, "asymmetry": 0.88, "Vzz_axis": "at 60° to its shortest bond (to O)", "isotope": "23Na", "quadrupole_coupling_size_MHz": 1.69, "highest_NQR_line_MHz": 0.948}, "Na5": {"Vzz_1e21_V_per_m2": -1.48, "asymmetry": 0.52, "Vzz_axis": "at 31° to its shortest bond (to O)", "isotope": "23Na", "quadrupole_coupling_size_MHz": 3.73, "highest_NQR_line_MHz": 1.95}, "W": {"Vzz_1e21_V_per_m2": -30.0, "asymmetry": 0.38}, "O1": {"Vzz_1e21_V_per_m2": -3.13, "asymmetry": 0.76, "isotope": "17O", "quadrupole_coupling_size_MHz": 1.94, "highest_NQR_line_MHz": 0.533}, "O2": {"Vzz_1e21_V_per_m2": 1.41, "asymmetry": 0.18, "isotope": "17O", "quadrupole_coupling_size_MHz": 0.875, "highest_NQR_line_MHz": 0.261}, "O3": {"Vzz_1e21_V_per_m2": -4.77, "asymmetry": 0.13, "isotope": "17O", "quadrupole_coupling_size_MHz": 2.95, "highest_NQR_line_MHz": 0.883}, "O4": {"Vzz_1e21_V_per_m2": 1.27, "asymmetry": 0.38, "isotope": "17O", "quadrupole_coupling_size_MHz": 0.789, "highest_NQR_line_MHz": 0.23}, "O5": {"Vzz_1e21_V_per_m2": -3.03, "asymmetry": 0.5, "isotope": "17O", "quadrupole_coupling_size_MHz": 1.88, "highest_NQR_line_MHz": 0.539}}}, "structure": {"cell": {"a": 5.639, "b": 6.421, "c": 7.207, "alpha": 103.77, "beta": 98.83, "gamma": 106.12}, "sites": [["Na", "1a", 0, 0, 0], ["Na", "1c", 0, 0.5, 0], ["Na", "2i", 0.1789, 0.3928, 0.3865], ["Na", "2i", 0.1974, 0.8937, 0.3968], ["Na", "2i", 0.4072, 0.8024, 0.7975], ["W", "2i", 0.3986, 0.2954, 0.7885], ["O", "2i", 0.147, 0.0126, 0.7281], ["O", "2i", 0.1516, 0.4317, 0.7128], ["O", "2i", 0.3434, 0.3837, 0.0801], ["O", "2i", 0.3502, 0.8217, 0.1159], ["O", "2i", 0.4873, 0.2683, 0.55]], "relaxed_in": "r²SCAN", "starting_structure": "a calculated one from the Alexandria database"}, "ground_state": {"method": "r²SCAN", "program": "dft", "energy_above_hull_meV_per_atom": 0, "magnetic_order": "none"}, "notes_on_the_results": {"notes": ["Where the asymmetry is near 1, Vzz's sign and axis say little."]}, "run_times": {"this_property": ["r²SCAN single point with electric field gradients (20 atoms, 175 k-points): 19 s on 16 vCPUs (Intel Xeon)."]}}